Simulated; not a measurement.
{"formula": "SrPtAl", "space_group": "Pnma", "property": "relaxed structure and formation energy", "method": {"name": "r²SCAN", "program": "our DFT code", "known_error": "On alloys and other crystals with few anions or none in our tests, it missed measured formation enthalpies by 0.05 eV per atom and volumes by 1.5% on average. Its competing phases and elements may have used any of our builds. Put on one zero, their energies agreed within 0.13 meV per atom in nine of ten, but about one magnetic run in fifty ended in another state."}, "notes": ["A learned potential took the relaxation's first steps, and DFT finished it. No distortion of lower symmetry was looked for, except any that an order of spins or orbitals brings, so the crystal may be unstable against one.", "The values with spin–orbit coupling rest on a further run, with no atom moved. All the others leave it out. In our tests on six compounds, our DFT code and VASP differed by 0.01 eV per atom on average in the coupling's effect on the formation energy.", "The hull is built from a list of measured and predicted phases of these elements, in the same method. Most of those were relaxed by a learned potential and then loosely by DFT, which in a few left the potential's cell as it was.", "In our tests the cohesive energies of 22 transition metals missed by 0.4 eV per atom on average, and a compound carries its elements' errors in proportion.", "The states at the Fermi level are averaged over about 0.1 eV.", "The formation energy is relative to fcc Sr (ferromagnetic in r²SCAN, unlike the real metal; the moments lower that metal by about 8 meV per Sr atom), fcc Pt and fcc Al."], "values": {"formation_energy_eV_per_atom": -0.892, "energy_above_hull_meV_per_atom": 56, "cohesive_energy_eV_per_atom": 4.58, "band_gap_eV": 0.0, "states_at_fermi_level_per_eV_per_atom": 0.48, "unenhanced_sommerfeld_coefficient_mJ_per_K2_per_mol_of_atoms": 1.13, "density_g_per_cm3": 7.54, "volume_Å3_per_atom": 22.75, "magnetic_order": "none", "formation_energy_with_spin_orbit_eV_per_atom": -0.868, "band_gap_with_spin_orbit_eV": 0.0, "states_at_fermi_level_with_spin_orbit_per_eV_per_atom": 0.49, "dimensions_of_bonding": 3, "is_polar": false, "nearest_neighbours_Å": {"Pt–Al": 2.56, "Sr–Pt": 3.13}, "neighbours": {"Sr": "5 Pt (3 at 3.13 and 2 at 3.29 Å), 6 Al at 3.29 to 3.56 Å and 2 Sr at 3.76 Å", "Pt": "4 Al (2 at 2.56, 1 at 2.57 and 1 at 3.21 Å) and 5 Sr (3 at 3.13 and 2 at 3.29 Å)", "Al": "4 Pt (2 at 2.56, 1 at 2.57 and 1 at 3.21 Å), 2 Al at 3.04 Å and 6 Sr at 3.29 to 3.56 Å"}, "lowest_mixture_of_other_formulas": [{"formula": "Sr3Pt3Al2", "space_group": "Pnma", "share_of_atoms": 0.667, "formation_energy_eV_per_atom": -0.96, "structure_is_by_analogy": true}, {"formula": "SrPtAl2", "space_group": "Cmcm", "share_of_atoms": 0.333, "formation_energy_eV_per_atom": -0.888, "structure_is_by_analogy": true}], "energy_above_that_mixture_meV_per_atom": 44}, "structure": {"cell": {"a": 7.489, "b": 4.249, "c": 8.577}, "sites": [["Sr", "4c", 0.0284, 0.25, 0.1789], ["Pt", "4c", 0.2951, 0.25, 0.8987], ["Al", "4c", 0.1329, 0.25, 0.5519]], "relaxed_in": "r²SCAN", "before_relaxation": {"source": "a calculated one from the Alexandria database", "space_group": "Pnma", "cell": {"a": 7.479, "b": 4.413, "c": 8.213}, "sites": [["Sr", "4c", 0.0235, 0.25, 0.1781], ["Pt", "4c", 0.2972, 0.25, 0.8917], ["Al", "4c", 0.14, 0.25, 0.5599]]}}, "notes_on_the_results": {"notes": ["The crystal lies 56 meV per atom above another structure of this formula, one from Alexandria in space group P4/nmm. That structure has a formation energy of −0.947 eV per atom and 23.4 Å³ per atom, and is listed with 6 atoms in its primitive cell. On its own mesh of k-points, that structure's gap is zero in r²SCAN.", "No lower state came from starting with parallel spins."]}, "run_times": {"relaxation_and_ground_state": ["The learned potential PET-MAD, first guess at the structure, which DFT may not use (12 atoms): 7 s on 4 vCPUs (AMD EPYC).", "Our DFT code, r²SCAN single point, 4 runs (12 atoms): from 10 s (108 k-points, light settings) to 30 s (108 k-points, spin-polarised, light settings) on 4 vCPUs (Intel Xeon), summing to 96 s.", "Our DFT code, r²SCAN single point (12 atoms, 320 k-points): 26 s on 16 vCPUs (Intel Xeon).", "Our DFT code, r²SCAN relaxation, 2 runs (12 atoms): 11 s (320 k-points, 4 steps) and 16 s (160 k-points, 7 steps) on 16 vCPUs (Intel Xeon).", "Our DFT code, r²SCAN single point with band energies (12 atoms, 168 k-points, bands at 170 k-points): 16 s on 16 vCPUs (Intel Xeon).", "Our DFT code, r²SCAN single point with density of states (12 atoms, 72 k-points, 576-point k-mesh for the density of states): 16 s on 16 vCPUs (Intel Xeon).", "Our DFT code, r²SCAN+SOC single point with density of states (12 atoms, 72 k-points, 576-point k-mesh for the density of states): 43 s on 16 vCPUs (Intel Xeon).", "Together these used 41 vCPU-minutes."]}}